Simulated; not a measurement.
{"property": "core-level binding energies and their shifts (XPS)", "surface": "Ge(100)-(2×1), with one OH and one H on each dimer, and every OH on the same side of the row", "species": "HCl (hydrogen chloride), after a reaction on the surface. It is split into Cl (bonded to the surface's Ge) and H2O (with OH from the slab, with no bond to the surface). Within the adsorbate 1 Cl–H bond opened. Within the slab 1 Ge–O bond opened.", "structure_from": "r²SCAN+rVV10 in our DFT code relaxed it, after a search with a learned potential. That search was for the whole adsorbate and met this product on the way, so other products may lie lower, and the barrier to it wasn't calculated. In that functional it lies at -1.23 eV from the clean slab and the free adsorbate.", "series": ["Core levels of the products of the adsorption of the hydrides of Si, P, S and Cl on Ge(100)-(2×1), with one OH and one H on each dimer, and every OH on the same side of the row, changing the element", "Core levels of the products of the adsorption of the hydrogen halides on Ge(100)-(2×1), with one OH and one H on each dimer, and every OH on the same side of the row, changing the halogen", "Core levels of the products of the adsorption of chlorinating gases on Ge(100)-(2×1), with one OH and one H on each dimer, and every OH on the same side of the row, changing the gas", "Core levels of the products of the adsorption of HCl on the hydroxylated (100) faces of Si and Ge, changing the share of Ge", "Core levels of the products of the adsorption of HCl on Ge(100), changing how the surface is ended"], "slab": "The slab was cut from the bulk crystal, with 7 atomic layers and an H-capped back. The lowest 2 layers and their H are held. The best arrangements from annealing with the learned potential PET-MAD-S were at most 0.01 eV lower in DFT. Here its cell has 56 Ge, 25 H, 4 O and Cl in all, on 1.28 nm², which makes 0.78 of the added species per nm².", "definition": "A binding energy is the energy that takes one electron out of that atom's core shell, with the other electrons relaxed and the nuclei held, as in the main line of an X-ray photoelectron spectrum (XPS). It counts from the clean face's vacuum level, with the substrate's own lines held where they are on the clean face, as spectra are aligned in practice. A measured spectrum counts from the sample's Fermi level, and so lies several eV lower, so it's the distances between the lines here, the substrate's included, that compare with one. A shift is this line less the other, so that a positive one is a higher binding energy. Its initial-state part is the change in the depth of the shell's Kohn–Sham level without a hole, and its final-state part is the rest, which is negative where the hole is better screened. Satellites, multiplets and vibrations are left out.", "method": "Plane-wave PAW DFT in VASP 6.6.1, in r²SCAN, HSE06 and PBEsol, all on that one structure, with a cutoff of 450 eV, real-space projectors, Gaussian smearing of 0.05 eV, a shifted 2×2 mesh, and the Coulomb kernel cut off across the vacuum. The PAW files are Ge_d, H, O and Cl_GW. Each energy is the difference of two self-consistent total energies, with and without the hole (ΔSCF). The hole is spherical and has no spin, and the rest of the core is frozen. The runs have no spin. The electron leaves the slab. Our own classical correction turns the thin slab, with a hole in every cell, into a thick solid with one hole. It treats the hole as a charge in a layered dielectric (after Komsa and Pasquarello, Phys. Rev. Lett. 110, 095505, 2013), whose permittivity is the slab's own answer to a field in r²SCAN. With a hole the bands' fillings are held, with few or no empty bands, so VASP's warnings of too few bands and of their order are expected. The energy is minimised until a step gains under 3 meV, or for at most 16 steps (twice, if those still gain over 30), in PBEsol from the ground state's orbitals, and then in each other functional from the last one's. That aims at the state which grows out of the ground state, though where the hole pulls an empty level down, electrons can drift into it. Ge's 3d shell is in the valence, so a hole in its 3p shell stands in for one in 3d. HSE06 took one point of that mesh, plus r²SCAN's change from there to the whole mesh. Charges are Bader's, from critic2, and count the hole's own. They're only a rough guide to a shift, since a hole makes its atom's basin swell, and the border between two atoms of one element moves easily. So a species' gain of Bader electrons overstates what the hole draws from the slab, most of all where its atom is bonded to the surface. A bond here is a distance within about 0.4 Å of the sum of two covalent radii.", "scale": "The calculation gives only differences, so each functional is made to match one measured line of each element, which no shift depends on: Cl 2p3/2 at 207.39 eV in HCl gas (as given by Beach, 1985); Ge 3d5/2 at 36.85 eV in GeH4 gas (our estimate from the unresolved doublet's 36.9 eV in Perry and Jolly, 1973, on a later calibration); O 1s at 539.9 eV in H2O gas (as given by Ozaki et al., 2016).", "known_errors": "Our lab check was on bare and ended faces of Si, Ge, diamond and SiC, small organic molecules on Si and Ge, and bare III–V faces. r²SCAN missed 31 measured shifts between two lines of one element in one sample by 0.12 eV on average, or 25% of their mean size (HSE06 by 0.12 eV and PBEsol by 0.14 eV), and by 0.6 at most, and had the right sign in 24 of the 25 of 0.2 eV or more. It missed 6 distances between lines of unlike elements by 0.17 eV on average, or 0.06% (HSE06 by 0.16 eV and PBEsol by 0.24 eV), and by 0.3 at most. In a change of those from one species or surface to another it missed by 0.23 eV, or 25% of the changes' mean size. That met our own marks. On the molecules by which we chose the PAW files, r²SCAN's shifts differed on average from those of all-electron PySCF, whose whole core relaxes, by 0.09 eV for Cl (3%; 7 molecules; 0.03 eV in the final-state part alone), 0.04 eV for Ge (1%; 5 molecules; 0.10 eV in the final-state part alone) and 0.03 eV for O (2%; 8 molecules; 0.05 eV in the final-state part alone). In tests on a few insulators and semiconductors, a line moved by 0.03 eV on average and 0.16 at most with the holes twice as far apart, at the same coverage (21 holes, in PBEsol); by 0.03 eV on average and 0.10 at most with a thicker slab (9 holes, in PBEsol); by 0.01 eV on average and 0.08 at most with a finer k-mesh (15 holes, in PBEsol); by 0.03 eV on average and 0.13 at most with a cutoff of 600 eV and exact projectors (9 holes, in r²SCAN). No shift of a surface species from a free molecule was checked against measurements, and such a one also has the error of the face's vacuum level. The lines are for this coverage, and include the field of the species in the other cells. In three PBEsol tests outside metals, a quarter of the coverage moved a line by 0.14 to 0.37 eV, or 14 to 27% of the species' change to the vacuum level. A line also depends on its structure: bonds 0.02 Å shorter moved one molecule's Hf 4f by 0.22 eV.", "substrate": {"about": "Its own lines are of a hole on one atom near the clean slab's middle, which is only 6 Å under its outermost atoms, moved by their initial-state shifts to the mean of that element's atoms there.", "binding_energy_eV": {"Ge 3d5/2": {"r²SCAN": 33.84, "HSE06": 33.95, "PBEsol": 33.87}}, "standard_deviation_of_those_atoms'_levels_in_r²SCAN_eV": {"Ge": 0.11}, "electronic_permittivity_in_the_slab's_middle_in_r²SCAN": 13.5, "change_of_the_vacuum_level_from_the_clean_face's_in_r²SCAN_eV": 0.11}, "lines": [{"line": "Cl 2p3/2", "atom": "Cl1", "which_is": "Cl, bonded to Ge of the surface", "atoms_like_it_with_itself": 1, "bond_lengths_ang": {"surface Ge": [2.23]}, "hydrogen_bonds": ["accepted from O, 2.45 Å from the H"], "height_over_the_clean_face's_outermost_heavy_atom_ang": 0.4, "binding_energy_eV": {"r²SCAN": 203.55, "HSE06": 203.56, "PBEsol": 203.52}, "shifts": [{"from": "free HCl's Cl bonded to H", "eV": {"r²SCAN": -3.84, "HSE06": -3.83, "PBEsol": -3.87}, "initial-state_part_in_r²SCAN_eV": -0.37, "final-state_part_in_r²SCAN_eV": -3.47}], "in_r²SCAN": {"bader_charge_without_and_with_the_hole_e": [-0.58, 0.06], "species'_gain_of_bader_electrons_with_the_hole": 0.36, "correction_for_the_hole's_images_already_included_eV": 2.48}}, {"line": "Ge 3d5/2", "atom": "Ge2", "which_is": "surface Ge bonded to 3 Ge, and to Cl of the species", "atoms_like_it_with_itself": 1, "bond_lengths_ang": {"Ge": [2.44, 2.45, 2.5], "species Cl": [2.23]}, "height_over_the_clean_face's_outermost_heavy_atom_ang": -1.7, "binding_energy_eV": {"r²SCAN": 34.5, "HSE06": 34.63, "PBEsol": 34.46}, "shifts": [{"from": "the substrate's own line", "eV": {"r²SCAN": 0.66, "HSE06": 0.67, "PBEsol": 0.59}, "initial-state_part_in_r²SCAN_eV": 0.5, "final-state_part_in_r²SCAN_eV": 0.16}], "in_r²SCAN": {"bader_charge_without_and_with_the_hole_e": [0.42, 0.17], "correction_for_the_hole's_images_already_included_eV": 2.21}}, {"line": "O 1s", "atom": "O3", "which_is": "surface O bonded to 2 H", "atoms_like_it_with_itself": 1, "bond_lengths_ang": {"H": [0.97, 0.97]}, "hydrogen_bonds": ["donated to O, 1.88 Å from the H", "donated to Cl, 2.45 Å from the H"], "height_over_the_clean_face's_outermost_heavy_atom_ang": -0.4, "binding_energy_eV": {"r²SCAN": 536.81, "HSE06": 536.8, "PBEsol": 536.7}, "in_r²SCAN": {"bader_charge_without_and_with_the_hole_e": [-1.32, null], "correction_for_the_hole's_images_already_included_eV": 2.46}}], "agreement_of_the_functionals": {"shifts_whose_sign_they_agree_on": 2, "shifts_whose_sign_they_disagree_on": 0, "their_mean_span": "0.06 eV, or 3% of the shifts' mean size"}, "clean_face's_top_atoms'_binding_energies_in_r²SCAN_eV": ["O bonded to H and Ge, 0.0 Å deep: 536.06", "Ge bonded to O and 3 Ge, 1.7 Å deep: 34.35", "Ge bonded to H and 3 Ge, 1.6 Å deep: 33.93", "Ge bonded to 4 Ge, 2.9 Å deep: 33.77"], "structure": {"about": "In Å, with z along the outward normal. The atoms with lines are numbered, and the rest of the species and the slab's nearest atoms follow.", "cell_ang": [[11.313, 0.0, 0.0], [0.0, 11.313, 0.0], [0.0, 0.0, 22.0]], "atoms": ["Cl1 0.00 0.00 0.00", "Ge2 0.33 -0.71 -2.09", "O3 -3.21 -0.32 -0.82", "H -3.33 -1.24 -0.50", "H -2.42 -0.02 -0.37", "Ge 1.24 1.19 -3.33", "Ge -1.64 -1.64 -3.21", "Ge 2.08 -2.49 -2.01", "O -3.18 -3.10 -0.40", "H 2.01 2.05 0.03", "H -6.11 -0.03 -0.53", "H -3.22 2.85 -0.54", "Ge -4.58 1.32 -3.22", "H 2.41 -2.81 -0.55", "Ge -6.44 0.35 -1.98", "H -3.89 -3.71 -0.12", "Ge -2.59 -3.57 -2.04", "Ge -0.28 -2.97 -4.79"]}, "run_times": ["the ground state of a slab in VASP, in PBEsol and then r²SCAN, with its answer to a field (86 atoms): 1,472 s on 16 vCPUs (AMD EPYC).", "the ground state of a slab in VASP, in PBEsol and then r²SCAN and then HSE06 (86 atoms): 1,434 s on 16 vCPUs (Intel Xeon).", "a core hole of a slab in VASP, in PBEsol and then r²SCAN, 3 runs (86 atoms): 481 to 877 s each on 16 vCPUs (AMD EPYC).", "a core hole of a slab in VASP, in PBEsol and then r²SCAN and then HSE06, 3 runs (86 atoms): 1,208 to 1,833 s each on 16 vCPUs (AMD EPYC, Intel Xeon)."]}